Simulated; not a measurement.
{"fragment": "star-C4", "formula": "C4", "abbreviations": {"star-C4": "three bare carbon atoms around a fourth, C4"}, "face": "Ir(211)", "about": "Part of a survey of atoms and small clusters of C, B, Si and P, some with N or O, which a precursor or co-reactant might leave in the thermal atomic layer deposition of Ir on itself. The slab was cut from the crystal at rev-vdW-DF2's lattice (a = 3.859 Å), and is 8.5 Å thick, with its lowest 50% of atoms held. It has (111) terraces three atoms wide, between (100) steps. In rev-vdW-DF2's tests of this slab with Cl, CO and an adatom, a finer k-mesh than the energies' moved an energy of adsorption by up to 0.008 eV (0.4%), a wider cell (where the site was the same) by 0.009 eV (0.5%), and more held layers by 0.02 eV (1.2%), where the percentages are of those energies' mean size.", "method": "Plane-wave PAW DFT. rev-vdW-DF2 made the structures and vibrations, from starts that learned potentials proposed, and r²SCAN+rVV10, optB88-vdW and RPBE are single points on those structures. optB88-vdW is close kin to rev-vdW-DF2, so their agreement shows little, and RPBE has no dispersion, so it binds large fragments too weakly. A star marks what is adsorbed. Each fragment is alone in its cell on a clean face, where a film that grows is crowded and rough. Energies are electronic, with no zero-point energy unless they say so. The slab is Ir72, with its lowest 36 atoms held, in a cell of 1.09 nm² by 22.5 Å, with a dipole correction. Its k-mesh is 2×2 shifted for structures and 3×3 shifted for energies, which are extrapolated from a Gaussian smearing of 0.2 eV. Each energy had a search for lower electronic states. rev-vdW-DF2's also tested for a magnet, and the other methods have spin only where it found one. Free molecules and solids were relaxed in rev-vdW-DF2 too, in cells and meshes of their own, and each method has one cutoff for them and the slab. Atoms count as bonded within 1.22 times the sum of their covalent radii plus 0.1 Å, and hollows of different stacking aren't told apart. Wavenumbers are with the slab held still, so by the reduced mass the stretch of a bond to one of its atoms is too low, by up to about half where that atom is much the lighter.", "search": "The learned potential PET-MAD relaxed 112 starts, which were made by docking it at random sites. It then tried 64 changes to the lowest. Another learned potential relaxed 144 more starts. DFT relaxed 5 of the proposed structures.", "known_errors": ["Against 9 binding energies of H, O and small molecules on Ru, Rh and Ir, derived from measurements, the mean absolute error was 0.33 eV (29% of the mean size) in rev-vdW-DF2, 0.49 (43%) in r²SCAN+rVV10, 0.33 (29%) in optB88-vdW and 0.29 (25%) in RPBE. In rev-vdW-DF2, all of them were too strong. RPBE's error is mostly that of NH₃ and two alkanes, which it binds too weakly or not at all. In rev-vdW-DF2, 7 differences between them of over 0.2 eV (0.61 on average) were 25% off, and 100% had the right sign. So rev-vdW-DF2 missed our pass mark (0.2 eV and 25%, with differences under 50% off and 85% right in sign). Trends between faces are barely tested. No measured case had a halogen, a precursor or a large ligand, or was on Mo or a compound.", "No measured case had B, Si, P, a bare cluster or a C–C scission, and the error in an energy of formation grows with each atom.", "A random 75 early fragments were searched again, about three times as hard and from another seed. In rev-vdW-DF2 that found a state over 0.1 eV lower (3% of a mean formation energy) in 6 of them, by at most 0.8 eV. The larger ones among them had had about 50 to 65 starts on PET-MAD, where later ones have 112."], "first_starts_that_became_something_else_on_PET-MAD": {"CCCC*": 19, "cyclo[C(C)CC]*": 3, "CCC* + C*": 2, "[C]1[C]2[C][C]12*": 1}, "formation_energy_eV": {"reaction": "4 CH4(g) → star-C4* + 8 H2(g)", "rev-vdW-DF2": 6.61, "r²SCAN+rVV10": 7.17, "optB88-vdW": 6.7, "RPBE": 7.83, "range": "1.22 eV, 17% of their mean size (0.56 eV without RPBE)", "signs": "agree"}, "formation_energy_per_atom_eV": {"rev-vdW-DF2": 1.65, "r²SCAN+rVV10": 1.79, "optB88-vdW": 1.68, "RPBE": 1.96}, "in_rev-vdW-DF2": {"bonded": "C to 2 Ir (×2); C to 1 Ir; C to 3 Ir", "bonds_to_the_slab_Å": {"C1–Ir(s)": [1.92, 1.98], "C2–Ir(s)": [2.21], "C3–Ir(s)": [1.92, 1.98], "C4–Ir(s)": [2.03, 2.03, 2.08]}, "own_bonds_Å": {"C1–C2": 1.48, "C2–C3": 1.48, "C2–C4": 1.46}, "bader_charge_e": -0.94, "bader_charges_e": {"C1": -0.27, "C2": -0.04, "C3": -0.27, "C4": -0.36}, "work_function_eV": {"clean": 5.53, "with_it": 5.56}, "d_band_centre_of_the_bonded_atoms_when_clean_eV": -2.08, "largest_move_of_a_slab_atom_Å": 1.18, "wavenumbers_cm-1": "286 336 445 456 483 533 560 660 672 955 1040 1199", "poses_and_their_eV_above_it_on_the_structures_mesh": [["C to 2 Ir (×2); C to 1 Ir; C to 3 Ir", 0.0], ["C to 3 Ir; C to 1 Ir; C to 4 Ir; C to 2 Ir", 0.03], ["C to 4 Ir; C to 1 Ir; C to 2 Ir; C to 3 Ir", 0.03], ["C to 2 Ir (×3); C to 3 Ir", 0.08], ["C to 3 Ir (×2); C to 2 Ir", 0.29]], "structure_Å": "C1 0.00 0.00 0.82; C2 1.47 0.08 0.66; C3 1.69 -1.38 0.82; C4 2.36 1.17 0.28; Ir(s) -0.20 -1.96 0.95; Ir(s) -1.74 0.31 0.08; Ir(s) 1.69 0.35 -1.51; Ir(s) 2.34 -3.02 0.08; Ir(s) 2.02 2.98 -0.57; Ir(s) 4.20 1.20 -0.57"}, "notes_on_the_results": {"doubts": ["It moves an atom of the slab by 1.18 Å, so it doesn't simply lie on the face as that was cut."]}, "run_times": ["a search for a fragment's poses with the learned potential PET-MAD (76 atoms): 398 s on 16 vCPUs (AMD EPYC).", "relaxations with a learned potential, and not DFT (76 atoms): 10 s on one shared H100.", "rev-vdW-DF2 relaxation of a slab, 6 runs (72 to 76 atoms): 37 to 238 s each on 16 vCPUs (AMD EPYC, Intel Xeon).", "rev-vdW-DF2 single point on a slab, with a search for lower electronic states, 4 runs (72 to 76 atoms): 26 to 506 s each on 16 vCPUs (AMD EPYC).", "r²SCAN+rVV10 single point on a slab, with a search for lower electronic states, 2 runs (72 to 76 atoms): 165 to 187 s each on 16 vCPUs (AMD EPYC).", "optB88-vdW single point on a slab, with a search for lower electronic states, 2 runs (72 to 76 atoms): 40 to 122 s each on 16 vCPUs (AMD EPYC, Intel Xeon).", "RPBE single point on a slab, with a search for lower electronic states, 2 runs (72 to 76 atoms): 42 to 47 s each on 16 vCPUs (AMD EPYC).", "rev-vdW-DF2 force constants of an adsorbate by finite differences in the DFT code (76 atoms): 383 s on 16 vCPUs (AMD EPYC)."]}